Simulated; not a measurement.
{"formula": "Mg3Si2O5(OH)4", "space_group": "P31m", "property": "second-order optical susceptibility", "method": {"name": "r²SCAN perturbation theory to third order, for the electrons at low frequency with the ions held, on the structure from r²SCAN+rVV10", "program": "The DFT code, with our own scripts for the figures over directions", "known_error": "In our tests on 17 crystals with gaps over 1.5 eV in r²SCAN, a main entry was typically 15% from the one measured with infrared light and at worst 3 times it, in NaNO₂, and small entries were far rougher."}, "notes": ["The response has local fields but no excitons, and keeps r²SCAN's own gap, which is about 5.1 eV on its k-mesh, though a mesh can miss the band edges.", "d is half of χ⁽²⁾, in Voigt's notation with x along a and z along c. Symmetry, and Kleinman's at low frequency, gives the entries that aren't listed, and all change sign in the inverted crystal.", "A powder's d is Kurtz and Perry's root mean square over orientations, which ignores phase matching. The largest d is a size, without its sign.", "Miller's ratio is the powder's d over the cube of the mean linear susceptibility.", "The groups that contain hydrogen are held in one orientation here. In a real crystal such groups often turn or are disordered, which can average their share of the effect away.", "The remaining notes are on the crystal's structure and ground state.", "The gap in r²SCAN+rVV10 is typically 20 to 30% too narrow, by our tests."], "values": {"powder_d_pm_per_V": 0.45, "largest_d_with_pump_and_harmonic_polarised_alike_pm_per_V": 0.96, "light_polarised_for_that_d": "along c", "d_pm_per_V": {"d33": -0.96, "d11": -0.19, "d31": -0.04}, "refractive_indices_for_light_polarised": {"across c": 1.567, "along c": 1.561}, "miller_ratio_pm_per_V": 0.146}, "measured": ["Measured on Mg3Si2O5(OH)4 (serpentine): refractive index 1.56 (at 589 nm, single value for birefringent mineral).", "Measured on Mg3Si2O5(OH)4 (chrysotile): refractive index 1.55 (at 589 nm, single listed index).", "Measured on Mg3Si2O5(OH)4 (antigorite): refractive index 1.56 (at 589 nm).", "Measured on Mg3Si2O5(OH)4 (antigorite): refractive index 1.57 (single crystal, at 589 nm, mean refractive index).", "Measured on Mg3Si2O5(OH)4 (chrysotile): refractive index 1.55 (at 589 nm).", "Measured on Mg3Si2O5(OH)4 (antigorite): refractive index 1.57 (single crystal, at 589 nm, mean index)."], "structure": {"cell": {"a": 5.302, "c": 7.216}, "sites": [["Mg", "3c", 0.3316, 0, 0], ["H", "1a", 0, 0, 0.2891], ["H", "3c", 0.6527, 0, 0.7329], ["Si", "2b", "1/3", "2/3", 0.3837], ["O", "1a", 0, 0, 0.1562], ["O", "2b", "1/3", "2/3", 0.1629], ["O", "3c", 0.5076, 0, 0.4675], ["O", "3c", 0.6656, 0, 0.8657]], "relaxed_in": "r²SCAN+rVV10", "starting_structure": "a measured one from the Crystallography Open Database"}, "ground_state": {"method": "r²SCAN+rVV10", "program": "dft", "energy_above_hull_meV_per_atom": 0, "magnetic_order": "none"}, "run_times": {"this_property": ["r²SCAN DFPT Raman tensors and χ⁽²⁾ with their ground state (18 atoms, 3×3×3 k-mesh, 75-point k-mesh for the density and further k-points of its own for the field's response): 44 s on 16 vCPUs (Intel Xeon)."]}}